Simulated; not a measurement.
{"formula": "Ca13Nb3Si8O36", "space_group": "P1", "property": "electric field gradients and quadrupole couplings", "method": {"name": "r²SCAN", "program": "dft", "known_error": "In our tests on 74 crystals, none a known magnet or with a U, 83 quadrupole couplings lay typically 10% from the measured ones, but small ones can be far off, and in four salts with nearly degenerate d orbitals Fe's Mössbauer splittings were mostly 1.6 to 3 times too large."}, "notes": ["The gradients are for atoms at rest. Vzz is the tensor's principal value of largest size. A coupling is the size of eQVzz/h, for the isotope's tabulated quadrupole moment Q (Stone, IAEA, INDC(NDS)-0833, 2021). A site's number counts its element's sites in the structure's order.", "The gradients are those of the magnetic state, whose order, uneven filling of the orbitals or slight distortion can give a site a gradient or an asymmetry that the structure's symmetry forbids. Where it makes a site's atoms differ, the largest is given. An NQR line leaves out the hyperfine field of that order, which would split it.", "The remaining notes are on the crystal's structure and ground state.", "r²SCAN can choose the wrong magnetic order, or give one to a crystal that really has none."], "caution": "Some of these results are doubtful; see the notes after them.", "structure": {"cell": {"a": 7.306, "b": 10.432, "c": 10.824, "alpha": 89.8, "beta": 70.73, "gamma": 89.8}, "sites": [["Ca", "1a", 0, 0, 0], ["Ca", "1a", -0.0018, 0.3092, 0.4978], ["Ca", "1a", 0.1333, 0.5187, 0.7359], ["Ca", "1a", 0.2931, 0.018, 0.4012], ["Ca", "1a", 0.3126, 0.2794, 0.8824], ["Ca", "1a", 0.4256, 0.8043, 0.641], ["Ca", "1a", 0.4436, 0.5006, 0.1321], ["Ca", "1a", 0.4965, 0.3196, 0.5091], ["Ca", "1a", 0.4978, -0.0001, 0.0084], ["Ca", "1a", 0.6137, 0.5275, 0.7614], ["Ca", "1a", 0.6419, 0.7834, 0.2421], ["Ca", "1a", 0.9298, 0.4883, 0.1496], ["Ca", "1a", 0.9286, 0.8051, 0.6408], ["Nb", "1a", 0.1225, 0.7888, 0.2523], ["Nb", "1a", 0.8134, 0.0135, 0.3852], ["Nb", "1a", 0.8173, 0.2922, 0.8795], ["Si", "1a", 0.1961, 0.0949, 0.6812], ["Si", "1a", 0.1973, 0.2097, 0.1885], ["Si", "1a", 0.3031, 0.7265, 0.9487], ["Si", "1a", 0.3052, 0.5934, 0.4417], ["Si", "1a", 0.626, 0.22, 0.1957], ["Si", "1a", 0.6253, 0.0736, 0.6994], ["Si", "1a", 0.7377, 0.7104, 0.9608], ["Si", "1a", 0.74, 0.5941, 0.449], ["O", "1a", 0.0008, 0.9033, 0.4271], ["O", "1a", 0.039, 0.1462, 0.816], ["O", "1a", 0.0415, 0.1512, 0.3219], ["O", "1a", 0.1589, 0.6671, 0.087], ["O", "1a", 0.1732, 0.9476, 0.6461], ["O", "1a", 0.1792, 0.3614, 0.1708], ["O", "1a", 0.2013, 0.6813, 0.5669], ["O", "1a", 0.215, 0.1326, 0.0562], ["O", "1a", 0.2227, 0.18, 0.551], ["O", "1a", 0.2535, 0.4454, 0.4746], ["O", "1a", 0.2801, 0.8791, 0.9456], ["O", "1a", 0.284, 0.6411, 0.3038], ["O", "1a", 0.3069, 0.659, 0.815], ["O", "1a", 0.3528, 0.885, 0.2183], ["O", "1a", 0.4002, 0.1731, 0.2197], ["O", "1a", 0.4, 0.1121, 0.714], ["O", "1a", 0.4075, 0.4016, 0.7076], ["O", "1a", 0.5154, 0.6795, 0.9586], ["O", "1a", 0.5405, 0.6178, 0.4106], ["O", "1a", 0.5785, 0.3806, 0.9432], ["O", "1a", 0.5835, 0.9182, 0.4348], ["O", "1a", 0.6391, 0.3709, 0.2113], ["O", "1a", 0.6475, 0.1464, 0.8257], ["O", "1a", 0.6485, 0.9224, 0.708], ["O", "1a", 0.6663, 0.1457, 0.3171], ["O", "1a", 0.7121, 0.6665, 0.5848], ["O", "1a", 0.7341, 0.6257, 0.0879], ["O", "1a", 0.7476, 0.1605, 0.0535], ["O", "1a", 0.7515, 0.8598, 0.9987], ["O", "1a", 0.7567, 0.1285, 0.5544], ["O", "1a", 0.7833, 0.4435, 0.45], ["O", "1a", 0.8726, 0.6637, 0.8191], ["O", "1a", 0.8861, 0.372, 0.7166], ["O", "1a", 0.8895, 0.6664, 0.3215], ["O", "1a", 0.9149, 0.9206, 0.2183], ["O", "1a", 0.9924, 0.3846, 0.9381]], "relaxed_in": "r²SCAN", "starting_structure": "a calculated one from the Materials Project"}, "values": {"sites": {"Ca1": {"Vzz_1e21_V_per_m2": 3.2, "asymmetry": 0.58, "isotope": "43Ca", "quadrupole_coupling_size_MHz": 3.16, "highest_NQR_line_MHz": 0.653}, "Ca2": {"Vzz_1e21_V_per_m2": 3.19, "asymmetry": 0.71, "isotope": "43Ca", "quadrupole_coupling_size_MHz": 3.15, "highest_NQR_line_MHz": 0.639}, "Ca3": {"Vzz_1e21_V_per_m2": 3.4, "asymmetry": 0.82, "isotope": "43Ca", "quadrupole_coupling_size_MHz": 3.35, "highest_NQR_line_MHz": 0.666}, "Ca4": {"Vzz_1e21_V_per_m2": -3.93, "asymmetry": 0.1, "isotope": "43Ca", "quadrupole_coupling_size_MHz": 3.88, "highest_NQR_line_MHz": 0.83}, "Ca5": {"Vzz_1e21_V_per_m2": -6.41, "asymmetry": 0.3, "isotope": "43Ca", "quadrupole_coupling_size_MHz": 6.32, "highest_NQR_line_MHz": 1.34}, "Ca6": {"Vzz_1e21_V_per_m2": 3.5, "asymmetry": 0.52, "isotope": "43Ca", "quadrupole_coupling_size_MHz": 3.45, "highest_NQR_line_MHz": 0.718}, "Ca7": {"Vzz_1e21_V_per_m2": 3.1, "asymmetry": 0.22, "isotope": "43Ca", "quadrupole_coupling_size_MHz": 3.06, "highest_NQR_line_MHz": 0.653}, "Ca8": {"Vzz_1e21_V_per_m2": 3.5, "asymmetry": 0.36, "isotope": "43Ca", "quadrupole_coupling_size_MHz": 3.45, "highest_NQR_line_MHz": 0.729}, "Ca9": {"Vzz_1e21_V_per_m2": 3.29, "asymmetry": 0.77, "isotope": "43Ca", "quadrupole_coupling_size_MHz": 3.24, "highest_NQR_line_MHz": 0.651}, "Ca10": {"Vzz_1e21_V_per_m2": 3.23, "asymmetry": 0.68, "isotope": "43Ca", "quadrupole_coupling_size_MHz": 3.19, "highest_NQR_line_MHz": 0.651}, "Ca11": {"Vzz_1e21_V_per_m2": -2.25, "asymmetry": 0.33, "isotope": "43Ca", "quadrupole_coupling_size_MHz": 2.22, "highest_NQR_line_MHz": 0.471}, "Ca12": {"Vzz_1e21_V_per_m2": 4.03, "asymmetry": 0.89, "isotope": "43Ca", "quadrupole_coupling_size_MHz": 3.98, "highest_NQR_line_MHz": 0.779}, "Ca13": {"Vzz_1e21_V_per_m2": 3.5, "asymmetry": 0.89, "isotope": "43Ca", "quadrupole_coupling_size_MHz": 3.45, "highest_NQR_line_MHz": 0.677}, "Nb1": {"Vzz_1e21_V_per_m2": -5.01, "asymmetry": 0.58, "Vzz_axis": "at 21° to its shortest bond (to O)", "isotope": "93Nb", "quadrupole_coupling_size_MHz": 38.7, "highest_NQR_line_MHz": 6.28}, "Nb2": {"Vzz_1e21_V_per_m2": 8.73, "asymmetry": 0.85, "Vzz_axis": "at 72° to its shortest bond (to O)", "isotope": "93Nb", "quadrupole_coupling_size_MHz": 67.6, "highest_NQR_line_MHz": 10.6}, "Nb3": {"Vzz_1e21_V_per_m2": -7.6, "asymmetry": 0.47, "Vzz_axis": "at 84° to its shortest bond (to O)", "isotope": "93Nb", "quadrupole_coupling_size_MHz": 58.8, "highest_NQR_line_MHz": 9.62}, "Si1": {"Vzz_1e21_V_per_m2": 3.48, "asymmetry": 0.26}, "Si2": {"Vzz_1e21_V_per_m2": 3.88, "asymmetry": 0.27}, "Si3": {"Vzz_1e21_V_per_m2": 4.1, "asymmetry": 0.4}, "Si4": {"Vzz_1e21_V_per_m2": 3.86, "asymmetry": 0.2}, "Si5": {"Vzz_1e21_V_per_m2": 3.38, "asymmetry": 0.88}, "Si6": {"Vzz_1e21_V_per_m2": 3.31, "asymmetry": 0.61}, "Si7": {"Vzz_1e21_V_per_m2": 4.18, "asymmetry": 0.73}, "Si8": {"Vzz_1e21_V_per_m2": 3.8, "asymmetry": 0.56}, "O1": {"Vzz_1e21_V_per_m2": 2.13, "asymmetry": 0.33, "isotope": "17O", "quadrupole_coupling_size_MHz": 1.32, "highest_NQR_line_MHz": 0.388}, "O2": {"Vzz_1e21_V_per_m2": 4.95, "asymmetry": 0.48, "isotope": "17O", "quadrupole_coupling_size_MHz": 3.07, "highest_NQR_line_MHz": 0.884}, "O3": {"Vzz_1e21_V_per_m2": 5.04, "asymmetry": 0.46, "isotope": "17O", "quadrupole_coupling_size_MHz": 3.12, "highest_NQR_line_MHz": 0.9}, "O4": {"Vzz_1e21_V_per_m2": 4.17, "asymmetry": 0.98, "isotope": "17O", "quadrupole_coupling_size_MHz": 2.58, "highest_NQR_line_MHz": 0.684}, "O5": {"Vzz_1e21_V_per_m2": 3.32, "asymmetry": 0.28, "isotope": "17O", "quadrupole_coupling_size_MHz": 2.06, "highest_NQR_line_MHz": 0.608}, "O6": {"Vzz_1e21_V_per_m2": 4.11, "asymmetry": 0.05, "isotope": "17O", "quadrupole_coupling_size_MHz": 2.54, "highest_NQR_line_MHz": 0.763}, "O7": {"Vzz_1e21_V_per_m2": 3.51, "asymmetry": 0.16, "isotope": "17O", "quadrupole_coupling_size_MHz": 2.17, "highest_NQR_line_MHz": 0.648}, "O8": {"Vzz_1e21_V_per_m2": 4.24, "asymmetry": 0.39, "isotope": "17O", "quadrupole_coupling_size_MHz": 2.62, "highest_NQR_line_MHz": 0.765}, "O9": {"Vzz_1e21_V_per_m2": 4.33, "asymmetry": 0.4, "isotope": "17O", "quadrupole_coupling_size_MHz": 2.68, "highest_NQR_line_MHz": 0.78}, "O10": {"Vzz_1e21_V_per_m2": 3.53, "asymmetry": 0.03, "isotope": "17O", "quadrupole_coupling_size_MHz": 2.18, "highest_NQR_line_MHz": 0.655}, "O11": {"Vzz_1e21_V_per_m2": 3.79, "asymmetry": 0.42, "isotope": "17O", "quadrupole_coupling_size_MHz": 2.35, "highest_NQR_line_MHz": 0.682}, "O12": {"Vzz_1e21_V_per_m2": 5.15, "asymmetry": 0.57, "isotope": "17O", "quadrupole_coupling_size_MHz": 3.19, "highest_NQR_line_MHz": 0.906}, "O13": {"Vzz_1e21_V_per_m2": 4.08, "asymmetry": 0.39, "isotope": "17O", "quadrupole_coupling_size_MHz": 2.53, "highest_NQR_line_MHz": 0.737}, "O14": {"Vzz_1e21_V_per_m2": 1.7, "asymmetry": 0.93, "isotope": "17O", "quadrupole_coupling_size_MHz": 1.05, "highest_NQR_line_MHz": 0.282}, "O15": {"Vzz_1e21_V_per_m2": 6.94, "asymmetry": 0.31, "isotope": "17O", "quadrupole_coupling_size_MHz": 4.3, "highest_NQR_line_MHz": 1.27}, "O16": {"Vzz_1e21_V_per_m2": 7.84, "asymmetry": 0.19, "isotope": "17O", "quadrupole_coupling_size_MHz": 4.85, "highest_NQR_line_MHz": 1.45}, "O17": {"Vzz_1e21_V_per_m2": 0.63, "asymmetry": 0.73, "isotope": "17O", "quadrupole_coupling_size_MHz": 0.388, "highest_NQR_line_MHz": 0.107}, "O18": {"Vzz_1e21_V_per_m2": 7.02, "asymmetry": 0.55, "isotope": "17O", "quadrupole_coupling_size_MHz": 4.35, "highest_NQR_line_MHz": 1.24}, "O19": {"Vzz_1e21_V_per_m2": 7.26, "asymmetry": 0.34, "isotope": "17O", "quadrupole_coupling_size_MHz": 4.49, "highest_NQR_line_MHz": 1.32}, "O20": {"Vzz_1e21_V_per_m2": 1.04, "asymmetry": 0.5, "isotope": "17O", "quadrupole_coupling_size_MHz": 0.641, "highest_NQR_line_MHz": 0.184}, "O21": {"Vzz_1e21_V_per_m2": 1.66, "asymmetry": 0.36, "isotope": "17O", "quadrupole_coupling_size_MHz": 1.03, "highest_NQR_line_MHz": 0.301}, "O22": {"Vzz_1e21_V_per_m2": 3.95, "asymmetry": 0.32, "isotope": "17O", "quadrupole_coupling_size_MHz": 2.44, "highest_NQR_line_MHz": 0.719}, "O23": {"Vzz_1e21_V_per_m2": 5.04, "asymmetry": 0.65, "isotope": "17O", "quadrupole_coupling_size_MHz": 3.12, "highest_NQR_line_MHz": 0.875}, "O24": {"Vzz_1e21_V_per_m2": 3.84, "asymmetry": 0.28, "isotope": "17O", "quadrupole_coupling_size_MHz": 2.38, "highest_NQR_line_MHz": 0.703}, "O25": {"Vzz_1e21_V_per_m2": 4.79, "asymmetry": 0.94, "isotope": "17O", "quadrupole_coupling_size_MHz": 2.97, "highest_NQR_line_MHz": 0.793}, "O26": {"Vzz_1e21_V_per_m2": 4.01, "asymmetry": 0.32, "isotope": "17O", "quadrupole_coupling_size_MHz": 2.48, "highest_NQR_line_MHz": 0.731}, "O27": {"Vzz_1e21_V_per_m2": 4.42, "asymmetry": 0.17, "isotope": "17O", "quadrupole_coupling_size_MHz": 2.74, "highest_NQR_line_MHz": 0.816}, "O28": {"Vzz_1e21_V_per_m2": 4.24, "asymmetry": 0.65, "isotope": "17O", "quadrupole_coupling_size_MHz": 2.62, "highest_NQR_line_MHz": 0.736}, "O29": {"Vzz_1e21_V_per_m2": 4.09, "asymmetry": 0.15, "isotope": "17O", "quadrupole_coupling_size_MHz": 2.53, "highest_NQR_line_MHz": 0.755}, "O30": {"Vzz_1e21_V_per_m2": 4.4, "asymmetry": 0.41, "isotope": "17O", "quadrupole_coupling_size_MHz": 2.72, "highest_NQR_line_MHz": 0.792}, "O31": {"Vzz_1e21_V_per_m2": 4.16, "asymmetry": 0.21, "isotope": "17O", "quadrupole_coupling_size_MHz": 2.57, "highest_NQR_line_MHz": 0.765}, "O32": {"Vzz_1e21_V_per_m2": 4.33, "asymmetry": 0.29, "isotope": "17O", "quadrupole_coupling_size_MHz": 2.68, "highest_NQR_line_MHz": 0.79}, "O33": {"Vzz_1e21_V_per_m2": 1.52, "asymmetry": 0.29, "isotope": "17O", "quadrupole_coupling_size_MHz": 0.943, "highest_NQR_line_MHz": 0.278}, "O34": {"Vzz_1e21_V_per_m2": 4.23, "asymmetry": 0.3, "isotope": "17O", "quadrupole_coupling_size_MHz": 2.62, "highest_NQR_line_MHz": 0.772}, "O35": {"Vzz_1e21_V_per_m2": 2.2, "asymmetry": 0.32, "isotope": "17O", "quadrupole_coupling_size_MHz": 1.36, "highest_NQR_line_MHz": 0.4}, "O36": {"Vzz_1e21_V_per_m2": -0.82, "asymmetry": 0.15, "isotope": "17O", "quadrupole_coupling_size_MHz": 0.509, "highest_NQR_line_MHz": 0.152}}}, "ground_state": {"method": "r²SCAN", "program": "dft", "energy_above_hull_meV_per_atom": 12, "magnetic_order": "ferromagnetic", "kind_of_order_is_decided_in_this_method": false}, "notes_on_the_results": {"notes": ["By Löwdin's projections, Nb1's d orbitals hold 3.18 electrons, and dxy + dx²−y² − (dxz + dyz)/2 − dz² is +0.37, with z along the axis of Vzz; Nb2's d orbitals hold 2.99 electrons, and dxy + dx²−y² − (dxz + dyz)/2 − dz² is +0.08, with z along the axis of Vzz; Nb3's d orbitals hold 3.04 electrons, and dxy + dx²−y² − (dxz + dyz)/2 − dz² is −0.08, with z along the axis of Vzz. These counts move charge from anions to cations, so they compare only between sites with like neighbours, and to about 0.03 electron. A positive imbalance makes Vzz more positive, but uneven p orbitals, which aren't counted, often outweigh it.", "Where the asymmetry is near 1, Vzz's sign and axis say little.", "The remaining notes are on the crystal's structure and ground state.", "The magnetic order is undecided, since the lowest states are too close to rank with confidence. The spins lie 7.3 Å or more apart and hardly couple, so they would be paramagnetic at all but the lowest temperatures.", "Without a U, the gap in r²SCAN of a compound with moments on an open d shell can be several times too narrow."]}, "run_times": {"this_property": ["r²SCAN single point with electric field gradients (60 atoms, 48 k-points, spin-polarised): 3.2 min on 16 vCPUs (AMD EPYC).", "r²SCAN single point (60 atoms, 48 k-points, spin-polarised): 5.4 min on 16 vCPUs (Intel Xeon).", "Together these used 2.3 vCPU-hours."]}}